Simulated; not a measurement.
{"formula": "Rb3OsH7", "space_group": "Fmm2", "property": "electric field gradients and quadrupole couplings", "method": {"name": "r²SCAN", "program": "dft", "known_error": "These runs use's own PAW data, which differ from the ground state's."}, "notes": ["The gradients are for atoms at rest. Vzz is the tensor's principal value of largest size. A coupling is the size of eQVzz/h, for the isotope's tabulated quadrupole moment Q (Stone, IAEA, INDC(NDS)-0833, 2021). A site's number counts its element's sites in the structure's order.", "Spin–orbit coupling is left out, which can move the gradients at and beside Os. In our tests it moved some heavy elements' by next to nothing, and Bi's in Bi₂Se₃ by over half.", "We haven't compared a gradient at Os with measurement, so the known error doesn't cover it.", "Our tests had no ²H.", "The remaining notes are on the crystal's structure and ground state.", "The gap in r²SCAN is typically 20 to 30% too narrow, by our tests.", "With spin–orbit coupling a gap in r²SCAN is usually too narrow, so it needn't be nearer the real one than the gap without."], "caution": "Some of these results are doubtful; see the notes after them.", "values": {"sites": {"Rb1": {"Vzz_1e21_V_per_m2": 2.1, "asymmetry": 0.81, "isotope": "87Rb", "quadrupole_coupling_size_MHz": 6.78, "highest_NQR_line_MHz": 3.74}, "Rb2": {"Vzz_1e21_V_per_m2": -2.09, "asymmetry": 0.28, "isotope": "87Rb", "quadrupole_coupling_size_MHz": 6.75, "highest_NQR_line_MHz": 3.42}, "Os": {"Vzz_1e21_V_per_m2": -14.0, "asymmetry": 0.1, "Vzz_axis": "along b (towards a neighbouring H)", "isotope": "189Os", "quadrupole_coupling_size_MHz": 291, "highest_NQR_line_MHz": 146}, "H1": {"Vzz_1e21_V_per_m2": 1.34, "asymmetry": 0.12, "isotope": "2H", "quadrupole_coupling_size_MHz": 0.092, "highest_NQR_line_MHz": 0.072}, "H2": {"Vzz_1e21_V_per_m2": 1.13, "asymmetry": 0.0, "isotope": "2H", "quadrupole_coupling_size_MHz": 0.078, "highest_NQR_line_MHz": 0.059}, "H3": {"Vzz_1e21_V_per_m2": 1.37, "asymmetry": 0.05, "isotope": "2H", "quadrupole_coupling_size_MHz": 0.095, "highest_NQR_line_MHz": 0.072}, "H4": {"Vzz_1e21_V_per_m2": 1.35, "asymmetry": 0.1, "isotope": "2H", "quadrupole_coupling_size_MHz": 0.093, "highest_NQR_line_MHz": 0.072}}}, "structure": {"cell": {"a": 8.652, "b": 9.255, "c": 8.478}, "sites": [["Rb", "4a", 0, 0, 0], ["Rb", "8b", 0.25, 0.25, 0.2369], ["Os", "4a", 0, 0, 0.4822], ["H", "4a", 0, 0, 0.6812], ["H", "8c", 0, 0.1871, 0.4825], ["H", "8d", 0.1102, 0, 0.3218], ["H", "8d", 0.1859, 0, 0.5387]], "relaxed_in": "r²SCAN", "starting_structure": "a calculated one from the Alexandria database"}, "ground_state": {"method": "r²SCAN", "program": "dft", "energy_above_hull_meV_per_atom": 0, "magnetic_order": "none"}, "notes_on_the_results": {"notes": ["By Löwdin's projections in the DFT code, Os's d orbitals hold 7.27 electrons, and dxy + dx²−y² − (dxz + dyz)/2 − dz² is −0.59, with z along the axis of Vzz. These counts move charge from anions to cations, so they compare only between sites with like neighbours, and to about 0.03 electron. A positive imbalance makes Vzz more positive, but uneven p orbitals, which aren't counted, often outweigh it.", "Where the asymmetry is near 1, Vzz's sign and axis say little."]}, "run_times": {"this_property": ["r²SCAN single point with electric field gradients (11 atoms, 6×6×6 k-mesh): 13 s on 4 vCPUs (Intel Xeon).", "r²SCAN single point (11 atoms, 6×6×6 k-mesh): 20 s on 4 vCPUs (Intel Xeon).", "Together these used 2.2 vCPU-minutes."]}}